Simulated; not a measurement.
{"formula": "BiGeF5", "space_group": "P1", "property": "Pockels effect", "method": {"name": "r²SCAN perturbation theory for χ⁽²⁾, the Raman tensors, the Born charges and the vibrations at Γ, in a clamped cell at 0 K and at low optical frequency", "program": "The DFT code, with our own scripts for combining those by Veithen, Gonze and Ghosez's formula", "known_error": "In our tests on ten bulk crystals with gaps over 1.5 eV in r²SCAN, a main entry was typically 16% from the measured one and 0.6 to 1.3 times it, but three or four times off against films of AlN and GaN, and other entries were rougher."}, "notes": ["r is in Voigt's notation, with x along a and y in the plane of a and b. Symmetry gives the entries that aren't listed, and all change sign in the inverted crystal.", "Each largest value is over all polarisations of the light and directions of the field. The field's sense, which isn't given, is the one that makes r positive, and its parts' signs follow that.", "A field E changes the refractive index n by −n³rE/2.", "The electrons' and the ions' parts are given for the six largest entries only.", "If spin–orbit coupling, which this response leaves out, makes the real gap narrower than r²SCAN's is without it, the electrons' response is probably larger.", "Where a cation has a lone pair, as Pb, Bi and Sn can, r²SCAN can greatly overstate the polar distortion, as it did in PbTiO₃ and Sn₂P₂S₆.", "The tests that give the known error had no compound of Bi.", "The remaining notes are on the crystal's structure and ground state.", "Without spin–orbit coupling, the gap in r²SCAN of a compound of Pb, Bi or Po can be far wider than the real one, as it is in PbTe and Bi₂Te₃.", "With spin–orbit coupling a gap in r²SCAN is usually too narrow, so it needn't be nearer the real one than the gap without."], "caution": "The crystal's structure or ground state is in some doubt; see the notes after the results.", "values": {"largest_r_pm_per_V": 11.3, "largest_n3r_pm_per_V": 56.1, "largest_n3r_over_the_permittivity_along_the_field_pm_per_V": 4.98, "of_the_largest_r": {"light_polarised": "at θ = 52° from z and φ = 147° from x", "field": "at θ = 51° from z and φ = 138° from x", "electrons_part_pm_per_V": 1.57, "ions_part_pm_per_V": 9.72, "clamped_permittivity_along_the_field": 14.2, "vibrations_that_give_most": [{"frequency_cm-1": 111, "part_pm_per_V": 1.97, "kinetic_energy": "55% on F, 24% on Ge and 21% on Bi"}, {"frequency_cm-1": 57, "part_pm_per_V": 1.34, "kinetic_energy": "58% on F, 25% on Ge and 17% on Bi"}]}, "of_the_largest_n3r_over_the_permittivity": {"light_polarised": "at θ = 46° from z and φ = 149° from x", "field": "at θ = 44° from z and φ = 171° from x", "refractive_index": 1.705, "r_pm_per_V": 10.4, "electrons_part_pm_per_V": 1.73, "ions_part_pm_per_V": 8.66, "clamped_permittivity_along_the_field": 10.3, "vibrations_that_give_most": [{"frequency_cm-1": 260, "part_pm_per_V": 1.27, "kinetic_energy": "85% on F and 13% on Ge"}, {"frequency_cm-1": 210, "part_pm_per_V": 1.18, "kinetic_energy": "91% on F"}]}, "r_pm_per_V": {"r62": -6.97, "r33": 4.97, "r21": -4.64, "r53": -4.26, "r11": -3.94, "r31": -2.6, "r32": 2.1, "r51": 2.04, "r41": -2.03, "r63": -1.86, "r12": 1.62, "r13": 1.52, "r52": -1.0, "r42": -0.66, "r23": -0.63, "r22": -0.54, "r43": 0.43, "r61": 0.35}, "electrons_parts_pm_per_V": {"r62": -0.21, "r33": 0.98, "r21": -0.2, "r53": -0.77, "r11": 0.2, "r31": -0.76}, "ions_parts_pm_per_V": {"r62": -6.76, "r33": 4.0, "r21": -4.44, "r53": -3.49, "r11": -4.14, "r31": -1.84}, "refractive_indices_for_light_polarised": {"at θ = 77° from z and φ = −177° from x": 1.693, "at θ = 16° from z and φ = −34° from x": 1.707, "at θ = 81° from z and φ = 90° from x": 1.733}}, "structure": {"cell": {"a": 4.938, "b": 6.8, "c": 7.163, "alpha": 97.31, "beta": 107.9, "gamma": 93.8}, "sites": [["Bi", "1a", 0, 0, 0], ["Bi", "1a", 0.4874, 0.4942, 0.0231], ["Ge", "1a", 0.1819, 0.736, 0.4634], ["Ge", "1a", 0.7424, 0.2378, 0.561], ["F", "1a", 0.0941, 0.2777, 0.7887], ["F", "1a", 0.1046, 0.9684, 0.3376], ["F", "1a", 0.0682, 0.8384, 0.6738], ["F", "1a", 0.1177, 0.6597, 0.0518], ["F", "1a", 0.3078, 0.3032, 0.1862], ["F", "1a", 0.5937, 0.4268, 0.6988], ["F", "1a", 0.6308, 0.0429, 0.6954], ["F", "1a", 0.6102, 0.8367, 0.9966], ["F", "1a", 0.7506, 0.2293, 0.0717], ["F", "1a", 0.7841, 0.6256, 0.3326]], "relaxed_in": "r²SCAN", "starting_structure": "a calculated one from the Alexandria database"}, "ground_state": {"method": "r²SCAN", "program": "dft", "energy_above_hull_meV_per_atom": 47, "magnetic_order": "none"}, "notes_on_the_results": {"notes": ["The electrons' response keeps r²SCAN's own gap, which is about 4.6 eV on its k-mesh, though a mesh can miss the band edges. The cell is clamped, as above its acoustic resonances, so the part that a piezoelectric strain adds is left out.", "The product n³r is largest for about the same light and field as r.", "The remaining notes are on the crystal's structure and ground state.", "The crystal's relaxation moved far from the starting structure."]}, "run_times": {"this_property": ["r²SCAN DFPT Raman tensors and χ⁽²⁾ with their ground state (14 atoms, 36 k-points, further k-points of its own for the field's response): 65 s on 16 vCPUs (Intel Xeon).", "r²SCAN DFPT Γ-point phonons, permittivity and Born charges with their ground state (14 atoms, 45 k-points, further k-points of its own for the field's response): 42 s on 16 vCPUs (AMD EPYC).", "Together these used 29 vCPU-minutes."]}}